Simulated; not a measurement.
{"formula": "Sr3MgOs2O9", "space_group": "P-3m1", "property": "Mössbauer parameters", "of": {"nucleus": "189Os"}, "method": {"name": "r²SCAN", "program": "dft", "known_error": "These runs use the DFT code's usual PAW data, as the ground state did."}, "notes": ["The parameters are for atoms at rest. Velocities are for the γ ray of 36.2 keV. The coupling is eQVzz, for the ground level's tabulated quadrupole moment Q of +860 mb (Stone, IAEA, INDC(NDS)-0833, 2021).", "The hyperfine field rests on the calculated magnetic order, leaves out its orbital and dipolar parts, which can be as large, and isn't given as a value. It has hardly been tested at this nucleus, and may be several times off.", "The isomer shift is against a source of ¹⁸⁹Ir, from the density at the nucleus by a straight line that is fitted to the measured shifts of 5 sites. So few sites, none of them in an alloy, make the known error itself unsure, and three of them are complex ions, which we calculated in salts of our own choice. We haven't compared this nucleus's calculated couplings with measured ones.", "Spin–orbit coupling is left out, which can move the gradients at and beside Os. In our tests it moved some heavy elements' by next to nothing, and Bi's in Bi₂Se₃ by over half.", "The gradients are those of the magnetic state, whose order, uneven filling of the orbitals or slight distortion can give a site a gradient or an asymmetry that the structure's symmetry forbids.", "The gradient at Os depends on how its open d shell is filled, which spin–orbit coupling, left out here, can change. In our tests on four salts of Fe with nearly degenerate d orbitals, the splittings were mostly 1.6 to 3 times too large.", "The remaining notes are on the crystal's structure and ground state.", "With spin–orbit coupling a gap in r²SCAN is usually too narrow, so it needn't be nearer the real one than the gap without.", "The magnetic orders were compared without spin–orbit coupling, which is strong on Os, and can change which is lowest.", "r²SCAN can choose the wrong magnetic order, or give one to a crystal that really has none."], "caution": "The crystal's structure or ground state is in some doubt; see the notes after the results.", "structure": {"cell": {"a": 5.582, "c": 6.839}, "sites": [["Sr", "1a", 0, 0, 0], ["Sr", "2d", "1/3", "2/3", 0.345], ["Mg", "1b", 0, 0, 0.5], ["Os", "2d", "1/3", "2/3", 0.8322], ["O", "3e", 0.5, 0, 0], ["O", "6i", 0.1712, 0.8288, 0.6726]], "relaxed_in": "r²SCAN", "starting_structure": "a calculated one from the Alexandria database"}, "values": {"sites": {"Os": {"isomer_shift_mm_per_s": -0.1, "quadrupole_coupling_mm_per_s": -0.5, "Vzz_1e21_V_per_m2": -0.7, "asymmetry": 0, "Vzz_axis": "along c", "contact_hyperfine_field_T": null}}}, "ground_state": {"method": "r²SCAN", "program": "dft", "energy_above_hull_meV_per_atom": 0, "magnetic_order": "antiferromagnetic"}, "notes_on_the_results": {"notes": ["At Os the calculation gives a contact hyperfine field of size 93.5 T.", "By Löwdin's projections in the DFT code, Os's d orbitals hold 5.77 electrons, and dxy + dx²−y² − (dxz + dyz)/2 − dz² is 0.00, with z along the axis of Vzz. These counts move charge from anions to cations, so they compare only between sites with like neighbours, and to about 0.03 electron. A positive imbalance makes Vzz more positive, but uneven p orbitals, which aren't counted, often outweigh it.", "The remaining notes are on the crystal's structure and ground state.", "Without a U, the gap in r²SCAN of a compound with moments on an open d shell can be several times too narrow."]}, "run_times": {"this_property": ["r²SCAN single point with electric field gradients (15 atoms, 288 k-points, spin-polarised): 2.0 min on 4 vCPUs (Intel Xeon).", "r²SCAN single point (15 atoms, 288 k-points, spin-polarised): 28 s on 16 vCPUs (Intel Xeon).", "Together these used 15 vCPU-minutes."]}}